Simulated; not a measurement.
{"formula": "Bi7Ta3O18", "space_group": "P1", "property": "electronic permittivity and Born charges", "method": {"name": "HSE06 perturbation theory, with the ions held, on the structure from r²SCAN", "program": "dft", "known_error": "In our tests of HSE06 on 19 crystals without moments, the electronic permittivity was typically 2% from the measured one, and at worst 35% too low."}, "notes": ["Those differ slightly, which adds to the error of any difference between the runs, and can by itself fail a check.", "The indices and the reflectance, at normal incidence, hold well below the gap and above the vibrations, and the polarisability is by Clausius and Mossotti's relation. A single permittivity is a mean over directions, and the single index and the reflectance follow from the mean electronic permittivity. The principal indices are listed lowest first, and the birefringence is their spread.", "Tensors have x along a and y in the plane of a and b, and a Born tensor is that of the atom at its site's listed position, with a row for each direction of the field. An element's sites are numbered in the structure's order.", "The structure's stability wasn't tested in HSE06.", "The values leave out spin–orbit coupling.", "The remaining notes are on the crystal's structure and ground state.", "With spin–orbit coupling a gap in r²SCAN is usually too narrow, so it needn't be nearer the real one than the gap without."], "caution": "Some of these results are doubtful; see the notes after them.", "values": {"electronic_permittivity": 5.32, "refractive_index": 2.31, "principal_refractive_indices": [2.24, 2.333, 2.344], "birefringence": 0.105, "reflectance_below_the_gap": 0.156, "electronic_polarisability_Å3_per_formula_unit": 57.8, "electronic_permittivity_tensor": [[5.4, 0, 0.19], [0, 5.44, 0.02], [0.19, 0.02, 5.11]], "born_charges_e": [{"site": "Bi1", "mean": 4.46, "tensor": [[4.51, -0.03, 0.26], [-0.2, 4.79, 0.05], [0.52, 0.14, 4.07]]}, {"site": "Bi2", "mean": 4.81, "tensor": [[5.07, 0.07, -0.09], [0.16, 5.02, -0.04], [-0.32, -0.04, 4.33]]}, {"site": "Bi3", "mean": 4.58, "tensor": [[4.72, -0.28, 0.61], [-0.2, 5.04, -0.12], [0.36, -0.01, 3.97]]}, {"site": "Bi4", "mean": 4.44, "tensor": [[4.48, 0.33, 0.21], [0.24, 4.82, 0.36], [-0.08, 0.27, 4.04]]}, {"site": "Bi5", "mean": 4.8, "tensor": [[4.95, -0.35, 0.22], [-0.17, 4.94, 0.29], [0.16, 0.24, 4.5]]}, {"site": "Bi6", "mean": 4.74, "tensor": [[4.18, 0.07, 0.02], [0.01, 4.84, -0.16], [0.24, -0.21, 5.2]]}, {"site": "Bi7", "mean": 4.22, "tensor": [[3.88, 0.08, 0.92], [0.12, 5.18, 0.18], [0.79, 0.27, 3.59]]}, {"site": "Bi8", "mean": 4.2, "tensor": [[4.05, -0.06, 0.83], [-0.1, 5.02, -0.01], [0.76, -0.14, 3.53]]}, {"site": "Bi9", "mean": 4.73, "tensor": [[5.4, -0.18, 0.14], [0.15, 4.91, -0.15], [-0.15, -0.06, 3.87]]}, {"site": "Bi10", "mean": 4.69, "tensor": [[5.51, 0.2, 0.41], [-0.14, 4.87, 0.01], [0.28, -0.04, 3.7]]}, {"site": "Bi11", "mean": 4.45, "tensor": [[4.88, 0.01, 0.63], [0.03, 4.8, 0.01], [0.42, 0.04, 3.67]]}, {"site": "Bi12", "mean": 4.18, "tensor": [[4.36, 0.03, 0.6], [0.02, 4.96, 0.03], [0.66, -0.01, 3.23]]}, {"site": "Bi13", "mean": 4.11, "tensor": [[4.22, -0.09, 0.32], [-0.08, 4.9, 0.31], [0.39, 0.32, 3.21]]}, {"site": "Bi14", "mean": 4.61, "tensor": [[5.23, 0.29, 0.41], [0.2, 4.99, -0.27], [0.17, -0.18, 3.61]]}, {"site": "Ta1", "mean": 7.62, "tensor": [[7.23, 0.34, -0.23], [0.49, 7.88, -0.45], [0.41, 0.32, 7.75]]}, {"site": "Ta2", "mean": 7.44, "tensor": [[7.18, -0.31, -0.24], [-0.48, 7.75, 0.51], [0.52, -0.27, 7.38]]}, {"site": "Ta3", "mean": 8.06, "tensor": [[8.0, 0.31, 0.26], [0.46, 7.86, -0.27], [0.51, 0.4, 8.33]]}, {"site": "Ta4", "mean": 7.56, "tensor": [[7.08, -0.18, -0.06], [-0.27, 7.94, 0.33], [0.4, -0.33, 7.67]]}, {"site": "Ta5", "mean": 7.39, "tensor": [[7.33, -0.21, 0.26], [0.05, 7.8, -0.14], [0.08, -0.03, 7.04]]}, {"site": "Ta6", "mean": 7.81, "tensor": [[8.14, 0.04, 0.51], [-0.19, 7.75, 0.17], [0.3, -0.07, 7.55]]}, {"site": "O1", "mean": -2.99, "tensor": [[-3.63, 0.67, 0.19], [0.94, -2.76, 0.15], [0.16, 0.23, -2.59]]}, {"site": "O2", "mean": -3.1, "tensor": [[-4.64, -0.57, -0.06], [-0.87, -3.17, -0.05], [0.04, -0.13, -1.5]]}, {"site": "O3", "mean": -3.08, "tensor": [[-4.32, 0.52, -0.19], [0.7, -3.25, 0.05], [0.24, -0.11, -1.66]]}, {"site": "O4", "mean": -2.93, "tensor": [[-3.54, -0.76, -0.13], [-0.84, -2.75, -0.31], [0.24, -0.13, -2.51]]}, {"site": "O5", "mean": -3.21, "tensor": [[-2.11, -0.02, 0.18], [0.03, -6.16, 0.05], [-0.04, 0.06, -1.38]]}, {"site": "O6", "mean": -2.87, "tensor": [[-2.63, 0.26, -0.13], [0.4, -2.59, 0.44], [-0.47, 0.45, -3.37]]}, {"site": "O7", "mean": -2.87, "tensor": [[-2.54, -0.27, 0.01], [-0.39, -2.54, -0.49], [-0.29, -0.54, -3.54]]}, {"site": "O8", "mean": -3.3, "tensor": [[-2.13, 0, 0.03], [-0.04, -5.81, -0.02], [-0.06, -0.04, -1.96]]}, {"site": "O9", "mean": -2.95, "tensor": [[-2.73, -0.31, -0.22], [-0.34, -2.88, -0.08], [0.37, 0.08, -3.23]]}, {"site": "O10", "mean": -3.29, "tensor": [[-1.76, -0.02, -1.45], [0.01, -1.4, 0.01], [-1.86, -0.07, -6.71]]}, {"site": "O11", "mean": -2.81, "tensor": [[-3.11, -0.04, 0.14], [0.07, -3.1, 0.01], [-0.46, 0.01, -2.23]]}, {"site": "O12", "mean": -3.27, "tensor": [[-1.82, 0.05, -1.29], [0.03, -1.39, -0.16], [-1.74, -0.01, -6.59]]}, {"site": "O13", "mean": -2.99, "tensor": [[-2.87, -0.14, 0.21], [-0.16, -2.47, -0.21], [0.55, -0.15, -3.63]]}, {"site": "O14", "mean": -2.9, "tensor": [[-3.25, 0.34, 0.45], [0.44, -2.62, -0.08], [0.04, -0.23, -2.83]]}, {"site": "O15", "mean": -3.42, "tensor": [[-2.6, 0.01, -0.23], [0.07, -5.74, -0.03], [-0.16, -0.05, -1.93]]}, {"site": "O16", "mean": -3.0, "tensor": [[-2.84, 0.37, -0.24], [0.3, -2.73, 0.68], [-0.23, 0.46, -3.44]]}, {"site": "O17", "mean": -3.06, "tensor": [[-2.22, -0.38, -0.51], [-0.4, -2.79, -0.76], [-0.25, -0.61, -4.16]]}, {"site": "O18", "mean": -3.21, "tensor": [[-1.9, -0.01, 0.1], [-0.07, -6.17, 0.11], [-0.04, 0.13, -1.56]]}, {"site": "O19", "mean": -2.91, "tensor": [[-3.57, -0.66, -0.29], [-0.68, -2.69, -0.32], [0.23, -0.05, -2.45]]}, {"site": "O20", "mean": -2.93, "tensor": [[-3.63, 0.66, -0.41], [0.69, -2.71, 0.22], [0.2, 0.03, -2.43]]}, {"site": "O21", "mean": -3.12, "tensor": [[-5.12, -0.69, 0.3], [-0.92, -2.95, -0.04], [-0.01, -0.18, -1.3]]}, {"site": "O22", "mean": -3.05, "tensor": [[-5.08, 1.0, 0.3], [1.13, -2.81, 0.04], [-0.01, 0.17, -1.26]]}, {"site": "O23", "mean": -2.72, "tensor": [[-2.28, 0.08, -0.7], [0.02, -2.89, 0.09], [-0.13, 0.05, -3.0]]}, {"site": "O24", "mean": -2.98, "tensor": [[-4.82, -0.95, 0.34], [-1.13, -2.73, 0.04], [-0.17, -0.02, -1.39]]}, {"site": "O25", "mean": -3.1, "tensor": [[-5.09, 0.8, 0.36], [0.98, -2.77, -0.04], [-0.15, 0.02, -1.42]]}, {"site": "O26", "mean": -2.64, "tensor": [[-2.84, 0, 0.71], [0, -1.98, -0.05], [0.58, -0.03, -3.1]]}, {"site": "O27", "mean": -3.05, "tensor": [[-2.71, -0.34, -0.61], [-0.25, -2.88, -0.91], [-0.45, -0.49, -3.56]]}, {"site": "O28", "mean": -3.06, "tensor": [[-2.1, 0.43, -0.85], [0.41, -2.9, 1.1], [-0.54, 0.77, -4.18]]}, {"site": "O29", "mean": -3.25, "tensor": [[-1.87, 0.09, -0.31], [0.03, -5.91, 0.03], [-0.24, 0.03, -1.96]]}, {"site": "O30", "mean": -2.64, "tensor": [[-2.88, -0.41, 0.8], [-0.53, -1.92, -0.18], [0.49, -0.1, -3.13]]}, {"site": "O31", "mean": -3.32, "tensor": [[-2.35, 0.05, -0.28], [0.02, -5.78, -0.1], [-0.14, -0.01, -1.83]]}, {"site": "O32", "mean": -3.04, "tensor": [[-1.56, 0.29, -1.03], [0.2, -3.2, 0.86], [-0.65, 0.56, -4.35]]}, {"site": "O33", "mean": -3.01, "tensor": [[-4.91, 0.78, 0.31], [0.9, -2.92, -0.08], [-0.34, -0.01, -1.19]]}, {"site": "O34", "mean": -2.99, "tensor": [[-4.86, -0.84, 0.3], [-0.96, -2.85, 0.08], [-0.36, 0.01, -1.24]]}, {"site": "O35", "mean": -3.03, "tensor": [[-1.5, -0.39, -1.28], [-0.26, -3.1, -0.92], [-0.83, -0.74, -4.49]]}, {"site": "O36", "mean": -2.82, "tensor": [[-2.57, 0.3, -0.52], [0.34, -2.72, 0.22], [0.09, 0, -3.16]]}]}, "structure": {"cell": {"a": 6.655, "b": 7.613, "c": 16.687, "alpha": 103.15, "beta": 94.23, "gamma": 90.06}, "sites": [["Bi", "1a", 0, 0, 0], ["Bi", "1a", 0.0025, 0.4811, 0.9764], ["Bi", "1a", 0.132, 0.0336, 0.5845], ["Bi", "1a", 0.1297, 0.5413, 0.6197], ["Bi", "1a", 0.2998, 0.9045, 0.7992], ["Bi", "1a", 0.3573, 0.3889, 0.7959], ["Bi", "1a", 0.4681, 0.7556, 0.016], ["Bi", "1a", 0.4751, 0.2534, 0.0173], ["Bi", "1a", 0.6162, 0.8046, 0.616], ["Bi", "1a", 0.6292, 0.2927, 0.5884], ["Bi", "1a", 0.669, 0.0984, 0.2009], ["Bi", "1a", 0.7206, 0.5939, 0.1897], ["Bi", "1a", 0.9013, 0.7033, 0.4116], ["Bi", "1a", 0.9587, 0.2159, 0.4048], ["Ta", "1a", 0.1915, 0.8427, 0.188], ["Ta", "1a", 0.1952, 0.341, 0.1902], ["Ta", "1a", 0.418, 0.4611, 0.4167], ["Ta", "1a", 0.4237, 0.9566, 0.4119], ["Ta", "1a", 0.828, 0.6462, 0.7936], ["Ta", "1a", 0.8334, 0.1417, 0.7908], ["O", "1a", 0.1228, 0.579, 0.7598], ["O", "1a", 0.1276, 0.1781, 0.7781], ["O", "1a", 0.1179, 0.505, 0.434], ["O", "1a", 0.1239, 0.9272, 0.4443], ["O", "1a", 0.1348, 0.5978, 0.2007], ["O", "1a", 0.1625, 0.3143, 0.0606], ["O", "1a", 0.1655, 0.739, 0.0616], ["O", "1a", 0.2421, 0.0777, 0.1605], ["O", "1a", 0.2882, 0.8222, 0.6656], ["O", "1a", 0.303, 0.9275, 0.2993], ["O", "1a", 0.3086, 0.9812, 0.9652], ["O", "1a", 0.3179, 0.3677, 0.2978], ["O", "1a", 0.316, 0.4717, 0.9347], ["O", "1a", 0.333, 0.3243, 0.6473], ["O", "1a", 0.3575, 0.2192, 0.4375], ["O", "1a", 0.4568, 0.9779, 0.5372], ["O", "1a", 0.4601, 0.563, 0.5369], ["O", "1a", 0.4711, 0.6983, 0.3952], ["O", "1a", 0.4912, 0.3664, 0.156], ["O", "1a", 0.4913, 0.7872, 0.1577], ["O", "1a", 0.5472, 0.1005, 0.8026], ["O", "1a", 0.553, 0.7032, 0.8035], ["O", "1a", 0.6449, 0.0378, 0.0725], ["O", "1a", 0.6947, 0.0068, 0.4012], ["O", "1a", 0.6992, 0.4034, 0.4058], ["O", "1a", 0.7378, 0.5294, 0.0644], ["O", "1a", 0.7766, 0.5397, 0.6687], ["O", "1a", 0.7744, 0.1382, 0.6723], ["O", "1a", 0.798, 0.41, 0.8208], ["O", "1a", 0.8812, 0.7813, 0.5385], ["O", "1a", 0.8872, 0.8817, 0.764], ["O", "1a", 0.9038, 0.1604, 0.912], ["O", "1a", 0.9113, 0.8939, 0.197], ["O", "1a", 0.9153, 0.2987, 0.2016], ["O", "1a", 0.9311, 0.7474, 0.9066], ["O", "1a", 0.9693, 0.2572, 0.533]], "relaxed_in": "r²SCAN", "starting_structure": "a measured one from the Crystallography Open Database"}, "ground_state": {"method": "r²SCAN", "program": "dft", "energy_above_hull_meV_per_atom": 3, "magnetic_order": "none"}, "notes_on_the_results": {"notes": ["The field's k-mesh was a little too coarse. So HSE06's response is corrected by two thirds of the change that r²SCAN shows from that mesh to a converged one, since HSE06's electronic permittivity changed by about that share in our tests. Uncorrected, the mean electronic permittivity is 5.21.", "The remaining notes are on the crystal's structure and ground state.", "The ground state's band edges weren't searched for again with spin–orbit coupling, so its gap with that may be too wide.", "Without spin–orbit coupling, a wide gap in r²SCAN of an oxide of Bi is typically within about 10% of the measured edge of absorption."]}, "run_times": {"this_property": ["HSE06 single point (56 atoms, 4 k-points): 91 s on 16 vCPUs (Intel Xeon).", "HSE06 DFPT permittivity and Born charges with their ground state (56 atoms, 4 k-points): 37 min on 32 vCPUs (Intel Xeon).", "r²SCAN DFPT permittivity and Born charges with their ground state (56 atoms, 4 k-points): 7.1 min on 16 vCPUs (Intel Xeon).", "r²SCAN DFPT permittivity and Born charges with their ground state (56 atoms, 12 k-points, further k-points of its own for the field's response): 2.6 min on 16 vCPUs (AMD EPYC).", "Together these used 23 vCPU-hours."]}}